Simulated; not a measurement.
{"formula": "BiFeO3", "space_group": "R3c", "property": "the elastic constants, and the bulk, shear and Young's moduli", "method": {"name": "small strains, starting from the crystal as relaxed in r²SCAN+U (U = 2.5 eV on Fe)", "program": "our DFT code", "run_in": "r²SCAN+U", "as_run": ["Our DFT code strained the relaxed crystal, in r²SCAN+U."], "by_quantity": ["bulk modulus: r²SCAN+U, Hill's mean"], "in_general": "The cell is strained slightly along each independent direction, its atoms are relaxed, and the elastic constants are read from the stresses, in the ground state's own method and magnetic order. The moduli are Hill's means for a dense polycrystal at 0 K. They say how a perfect crystal gives at first, and nothing of when it yields or breaks. Our DFT code, VASP or ABINIT gives the forces and stresses, and our own scripts fit the constants to them. Outside our DFT code they also relax the atoms, and they correct VASP's stress for its cutoff."}, "notes": ["Our DFT code strained the relaxed crystal, in r²SCAN+U."], "caution": "Some of these results are doubtful; see the notes after them.", "values": {"bulk_modulus_in_GPa": 112, "shear_modulus_in_GPa": 45, "Young's_modulus_in_GPa": 118}, "structure": {"cell": {"a": 5.587, "c": 13.907}, "sites": [["Bi", "6a", 0, 0, 0], ["Fe", "6a", 0, 0, 0.2207], ["O", "18b", 0.1094, 0.352, 0.2853]], "relaxed_in": "r²SCAN+U (U = 2.5 eV on Fe)", "starting_structure": "a measured one from the Crystallography Open Database"}, "notes_on_the_results": {"notes": ["Elastic constants in GPa (atoms relaxed under strains of about 1%, x along a and y in the plane of a and b): C₁₁ = 229, C₁₂ = 120, C₁₃ = 48.7, C₃₃ = 158, C₄₄ = 39.0, C₁₄ = 24.6.", "A polycrystal, by Hill's mean: bulk modulus 112 GPa, shear modulus 44.7 GPa, Young's modulus 118 GPa, Poisson's ratio 0.32. The crystal is so anisotropic that the mean is only a rough guide, since Reuss's and Voigt's bounds put the shear modulus between 36.5 and 53.0 GPa."]}, "run_times": {"this_calculation": ["Our DFT code, r²SCAN+U relaxation in a fixed cell for the elastic constants, 5 runs (10 atoms, 196 k-points, spin-polarised): from 25 s (1 step) to 5.4 min (5 steps) on 16 vCPUs (Intel Xeon), summing to 14 min."]}}